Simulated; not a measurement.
{"title": "PH₂* → PH* + H*, at the two atoms of one dimer (Si–PH₂ and Si–H) on Si(001)-2×1, with one Ge atom just under the site", "sort": "decomposition of an adsorbed fragment", "process": "epitaxy on Si from the vapour, or its doping, pretreatment or contamination", "equation": "PH₂* → PH* + H*", "surface": "Si(001)-2×1, with one Ge atom just under the site: rows of dimers, eight to a cell. It is clean but for the reacting site. The site is the two atoms of one dimer (Si and Si), of which the first bears PH₂ and the second H. In the equation, * marks a group on the surface.", "series": [{"series": "decomposition of an adsorbed fragment, as a guest atom changes (reaction: PH₂* → PH* + H*; crystal: Si; face: (001)-2×1; cover of the other sites: none; other atom's group: H; at the two atoms of one dimer (Si–PH₂ and Si–H))", "what_changes": "a guest atom", "here": "with one Ge atom just under the site"}, {"series": "decomposition of an adsorbed fragment, as the reaction changes (crystal: Si; face: (001)-2×1; cover of the other sites: none; site: the two atoms of one dimer; other atom's group: H; a guest atom: with one Ge atom just under the site)", "what_changes": "the reaction", "here": "PH₂* → PH* + H*, at the two atoms of one dimer (Si–PH₂ and Si–H)"}], "method": {"slab": "The slab has 7 atomic layers, and was built at the bulk's r²SCAN+rVV10 lattice constants. Its lowest two layers are held, as is the underside's ending of H. The top's reconstruction and cover were chosen, and weren't tested against others. For this record DFT relaxed all but the 64 held atoms of the slab's 148 (GeSi₁₁₁PH₃₅), in a periodic cell of 15.37 by 15.37 Å at 90° (2.36 nm²) that is 25 Å high.", "dft": "Plane-wave PAW DFT in our DFT code, with a cutoff of 510 eV (around which the plane waves fade out), the single k-point (0.25, 0.25), Gaussian smearing of 0.02 eV and a dipole correction. Structures were converged on r²SCAN+rVV10's own forces, to 0.03 eV/Å unless a doubt says otherwise, by our optimiser, in which a learned potential only chooses the next point. Each energy is then a single point with a search for lower electronic states, magnetic ones included. The values in HSE06-D3(BJ), rev-vdW-DF2 and RPBE are such single points on r²SCAN+rVV10's structures, and not those methods' own minima or saddles. RPBE has no dispersion term, so can put a state that dispersion binds, as it does a large adsorbed molecule, far too high.", "search": "Paths were searched with the potential PET-MAD (PET-MAD-S 1.6, learned from r²SCAN without spin), with D3(BJ) added. From 16 choices of reacting atoms it relaxed 107 poses with the bonds half made, tried to climb from 16 of them to saddles, and drove the bonds from 10 other starts, and found 13 paths, repeats included. The choices were of these sorts: the group's H moves to a surface Si atom that is two bonds from its site, and its P atom bonds to a surface Si atom that is bonded to its site; the group's H moves to a surface Si atom that is two bonds from its site, and its P atom bonds to a surface Si atom that is two bonds from its site; the group's H moves to a surface Si atom that is two bonds from its site, and its P atom bonds to a surface Si atom that is three or more bonds from its site; the group's H moves to a surface Si atom that is three or more bonds from its site, and its P atom bonds to a surface Si atom that is bonded to its site; the group's H moves to a surface Si atom that is three or more bonds from its site, and its P atom bonds to a surface Si atom that is two bonds from its site; the group's H moves to a surface Si atom that is three or more bonds from its site, and its P atom bonds to a surface Si atom that is three or more bonds from its site. 5 of the lowest paths were then tried in DFT. The record gives one that runs downhill from the gas if there is one, and otherwise the lowest, preferring those without side reactions. Each saddle has a negative curvature in DFT, and was followed down on both sides. A lower path, or another reaction altogether, may exist.", "zero_point_terms": "They are harmonic, from the vibrations of 13 atoms at and around the reacting bonds, with all the others held. Each is for r²SCAN+rVV10's own states, and needn't suit a method whose value is between others.", "warnings": "The optimiser's points go through the program's interface for dynamics, which can warn of a trajectory's energy whenever the search jumps to an unrelated structure. A real change of electronic state at a given structure shows against its single point, and is then listed as a doubt."}, "known_errors": ["This sort of step missed our check against measurements. Against a barrier that we estimated from the measured lifetime of SiH₃ on Si(001) and an assumed prefactor, with zero-point terms added and the lowest of our mechanisms, r²SCAN+rVV10 was 0.34 eV too low (36% of its size). On the same structures the error was 0.34 eV (37%) in HSE06-D3(BJ), 0.53 eV (56%) in rev-vdW-DF2, 0.40 eV (43%) in RPBE.", "In 94 random steps of this kind, a second search with two to four times the tries found a path more than 0.1 eV lower, or one with no barrier, in 6, where barriers averaged 1.0 eV. Six slower ones hadn't ended, and neither search can find a mechanism that wasn't among its routes.", "On our structures, mostly of non-metals, VASP's single points repeated 133 of r²SCAN+rVV10's barriers to 0.008 eV on average (1% of their mean size), and 159 reaction energies to 0.012 eV (1%). A finer k-mesh moved such values by under 0.01 eV on average (under 1%), and by 0.17 eV at most.", "Energies are electronic ones, extrapolated to no smearing, with no zero-point, thermal or entropy terms and no spin–orbit coupling. They hold for this slab and coverage, and the slab's size wasn't varied for this case."], "doubts": ["Some of these results are doubtful; see the notes after them."], "reacting_bonds": {"site_and_mechanism": "the group's H moves to a surface Si atom that is two bonds from its site, and its P atom bonds to a surface Si atom that is bonded to its site", "bonds_to_form": ["H147–Si15", "P146–Si12"], "bonds_to_break": ["P146–H147"], "bonds_free_to_break_or_stay": ["Si11–Si12"]}, "outcome": "Two saddles were found on the path.", "values": [{"quantity": "barrier", "definition": "The energy of saddle 1 less that of the surface before the step. It's the path's largest rise from a minimum to a later saddle. The path itself starts 0.09 eV above the latter, and no barrier between those two was calculated.", "eV": {"r²SCAN+rVV10": 0.83, "HSE06-D3(BJ)": 1.0, "rev-vdW-DF2": 0.94, "RPBE": 0.97}, "agreement": "The slab's 3 methods with dispersion span 0.17 eV, or 20% of r²SCAN+rVV10's value.", "zero_point_term_to_add_eV": {"r²SCAN+rVV10": -0.11}}, {"quantity": "reverse barrier", "definition": "The energy of saddle 1 less that of the path's end. It's the largest such rise on the way back from the path's end.", "eV": {"r²SCAN+rVV10": 0.97, "HSE06-D3(BJ)": 1.06, "rev-vdW-DF2": 0.83, "RPBE": 0.75}, "agreement": "The slab's 3 methods with dispersion span 0.23 eV, or 24% of r²SCAN+rVV10's value.", "zero_point_term_to_add_eV": {"r²SCAN+rVV10": -0.11}}, {"quantity": "reaction energy", "definition": "The energy of the path's end less that of the surface before the step. It's negative where the step releases energy. The product is the minimum in which this path ends, and may not be the lowest.", "eV": {"r²SCAN+rVV10": -0.14, "HSE06-D3(BJ)": -0.07, "rev-vdW-DF2": 0.11, "RPBE": 0.22}, "agreement": "The slab's 3 methods with dispersion disagree on the sign, and span 0.25 eV, or 179% of r²SCAN+rVV10's value. RPBE, without dispersion, has the opposite sign to r²SCAN+rVV10.", "zero_point_term_to_add_eV": {"r²SCAN+rVV10": 0.0}}, {"quantity": "reaction energy to the lowest product found", "definition": "The same equation's energy, to the lowest product of a separate search over sites and conformers, which was built by rule and relaxed by DFT. No path to that product was calculated. This case's series take this value. Its route or site, before it relaxed: the group's P atom bridges to a Si atom of the next dimer along the row, and what it loses takes that dimer's other atom. In it Si15 is bonded to Si27, P146, Si16 and Si31; Si16 is bonded to H147, Si28, Si32 and Si15; P146 is bonded to H148, Si15 and Si11; H147 is bonded to Si16.", "eV": {"r²SCAN+rVV10": -0.7, "HSE06-D3(BJ)": -0.61, "rev-vdW-DF2": -0.62, "RPBE": -0.56}, "agreement": "The slab's 3 methods with dispersion agree on the sign, and span 0.09 eV, or 13% of r²SCAN+rVV10's value. RPBE, without dispersion, has the same sign as r²SCAN+rVV10."}], "rate_constants": {"about": "log₁₀ of rates in s⁻¹ over one saddle at one site, by harmonic transition-state theory. Each takes its method's energies, and r²SCAN+rVV10's quantum vibrations of the atoms that the zero-point terms cover, with those under 50 cm⁻¹ raised to that. The spread is that of the methods with dispersion. It isn't the whole error, since tunnelling, other paths, anharmonic motion and the other atoms' entropy are left out. None is given where a barrier is too low for the theory, or from a molecule that the method binds by under 3kT. They haven't been checked against measurements, and aren't rates of growth or etching.", "tables": [{"of": "From the surface before the step over saddle 1.", "rates": [{"celsius": 400, "log10_per_second": {"r²SCAN+rVV10": 7.0, "HSE06-D3(BJ)": 5.7, "rev-vdW-DF2": 6.2, "RPBE": 5.9}, "spread_in_decades": 1.3}, {"celsius": 600, "log10_per_second": {"r²SCAN+rVV10": 8.3, "HSE06-D3(BJ)": 7.3, "rev-vdW-DF2": 7.6, "RPBE": 7.4}, "spread_in_decades": 1.0}, {"celsius": 800, "log10_per_second": {"r²SCAN+rVV10": 9.1, "HSE06-D3(BJ)": 8.3, "rev-vdW-DF2": 8.6, "RPBE": 8.4}, "spread_in_decades": 0.8}, {"celsius": 1000, "log10_per_second": {"r²SCAN+rVV10": 9.7, "HSE06-D3(BJ)": 9.0, "rev-vdW-DF2": 9.2, "RPBE": 9.1}, "spread_in_decades": 0.7}]}, {"of": "Backwards from the path's end over saddle 1.", "rates": [{"celsius": 400, "log10_per_second": {"r²SCAN+rVV10": 6.8, "HSE06-D3(BJ)": 6.1, "rev-vdW-DF2": 7.8, "RPBE": 8.4}, "spread_in_decades": 1.7}, {"celsius": 600, "log10_per_second": {"r²SCAN+rVV10": 8.3, "HSE06-D3(BJ)": 7.8, "rev-vdW-DF2": 9.2, "RPBE": 9.6}, "spread_in_decades": 1.4}, {"celsius": 800, "log10_per_second": {"r²SCAN+rVV10": 9.3, "HSE06-D3(BJ)": 8.9, "rev-vdW-DF2": 10.0, "RPBE": 10.3}, "spread_in_decades": 1.1}, {"celsius": 1000, "log10_per_second": {"r²SCAN+rVV10": 10.0, "HSE06-D3(BJ)": 9.6, "rev-vdW-DF2": 10.6, "RPBE": 10.9}, "spread_in_decades": 1.0}]}]}, "notes": ["Where two minima follow each other on the path, the saddle between them wasn't located. They can differ in conformation or in bonding.", "HSE06-D3(BJ)'s values are less sure, since the program warned of the surface before the step, saddle 1, saddle 2 and the path's end (dispersion reference change)."], "states": {"about": "All of these are r²SCAN+rVV10's, unless a key names another method. An atom's number is its place in the cell, and a bonded neighbour is any atom within about 1.3 times the sum of the covalent radii, which at a saddle can be a mere contact. Energies count from the surface before the step, with any arriving gas far away. An imaginary wavenumber is from DFT's curvature along a direction that the optimiser's model gave, so its size is a lower limit. Stiff vibrations are the harmonic ones above 1300 cm⁻¹, of the atoms around the reacting bonds alone. Bader's charges are left out where their basins were doubtful, and on a slab with covalent bonds between like atoms, where their signs can mislead. Löwdin's are on another scale, and are too positive by the electrons that their orbitals miss, as their mean shows. Atoms' moments are Hirshfeld's. A slab's gap and edges are those of the whole thin slab at its k-points, surface states and underside included, so they aren't the material's own. Those points omit Γ, so they can overstate even the slab's gap, and serve only to compare states. The dipole is the whole cell's, and is positive where its positive end is on top.", "in_order": [{"state": "the surface before the step", "is": "a minimum", "energy_eV": 0.0, "lengths_Å": {"H147–Si15": 3.38, "P146–Si12": 3.8, "P146–H147": 1.42, "Si11–Si12": 2.4}, "stiff_vibrations_per_cm": [2165, 2343, 2358], "bonded_neighbours_Å": {"Si11": "P146 2.27, Si27 2.36, Si12 2.40, Ge23 2.40", "Si12": "H145 1.49, Si28 2.36, Si24 2.36, Si11 2.40", "Si15": "Si16 2.32, Si31 2.38, Si27 2.39", "P146": "H147 1.42, H148 1.43, Si11 2.27", "H147": "P146 1.42"}, "loewdin_charges_e": {"Si11": 0.17, "Si12": 0.17, "Si15": -0.14, "P146": 0.0, "H147": 0.05, "mean of all atoms": 0.04}, "gap_eV": {"r²SCAN+rVV10": 0.64, "HSE06-D3(BJ)": 1.02}, "band_edges_from_the_vacuum_eV": {"r²SCAN+rVV10": {"highest_filled": -5.34, "lowest_empty": -4.7}, "HSE06-D3(BJ)": {"highest_filled": -5.51, "lowest_empty": -4.49}}, "dipole_e_Å": -0.29}, {"state": "the path's start", "is": "a minimum", "energy_eV": 0.09, "lengths_Å": {"H147–Si15": 3.62, "P146–Si12": 3.82, "P146–H147": 1.42, "Si11–Si12": 2.4}}, {"state": "saddle 1", "is": "a saddle", "energy_eV": 0.83, "lengths_Å": {"H147–Si15": 1.7, "P146–Si12": 3.78, "P146–H147": 1.86, "Si11–Si12": 2.4}, "angles_deg": {"P146–H147–Si15": 144, "H147–P146–Si12": 88, "Si11–Si12–P146": 35}, "imaginary_wavenumber_per_cm": 1073, "stiff_vibrations_per_cm": [2162, 2330], "bonded_neighbours_Å": {"Si11": "P146 2.27, Si27 2.34, Si12 2.40, Ge23 2.44", "Si12": "H145 1.49, Si28 2.35, Si24 2.36, Si11 2.40", "Si15": "H147 1.70, Si27 2.34, Si16 2.37, Si31 2.38", "P146": "H148 1.43, Si11 2.27", "H147": "Si15 1.70"}, "loewdin_charges_e": {"Si11": 0.15, "Si12": 0.16, "Si15": 0.12, "P146": 0.0, "H147": -0.03, "mean of all atoms": 0.04}, "moments_muB": {"cell": 0.0, "Si16": -0.55, "P146": 0.44, "Si15": 0.18}, "gap_eV": {"r²SCAN+rVV10": 0.54, "HSE06-D3(BJ)": 0.9}, "dipole_e_Å": -0.27}, {"state": "intermediate 1", "is": "a minimum", "energy_eV": 0.19, "lengths_Å": {"H147–Si15": 1.49, "P146–Si12": 3.83, "P146–H147": 3.91, "Si11–Si12": 2.4}}, {"state": "intermediate 2", "is": "a minimum", "energy_eV": 0.2, "lengths_Å": {"H147–Si15": 1.49, "P146–Si12": 3.9, "P146–H147": 4.01, "Si11–Si12": 2.42}}, {"state": "saddle 2", "is": "a saddle", "energy_eV": 0.64, "lengths_Å": {"H147–Si15": 1.49, "P146–Si12": 2.65, "P146–H147": 4.24, "Si11–Si12": 2.51}, "angles_deg": {"P146–H147–Si15": 91, "H147–P146–Si12": 93, "Si11–Si12–P146": 50}, "imaginary_wavenumber_per_cm": 189, "stiff_vibrations_per_cm": [2120, 2166, 2321], "bonded_neighbours_Å": {"Si11": "P146 2.21, Si27 2.34, Si12 2.51, Ge23 2.38", "Si12": "H145 1.49, Si24 2.37, Si28 2.38, Si11 2.51, P146 2.65", "Si15": "H147 1.49, Si31 2.35, Si27 2.35, Si16 2.39", "P146": "H148 1.43, Si11 2.21, Si12 2.65", "H147": "Si15 1.49"}, "loewdin_charges_e": {"Si11": 0.23, "Si12": 0.22, "Si15": 0.17, "P146": -0.07, "H147": -0.04, "mean of all atoms": 0.04}, "moments_muB": {"cell": 0.0, "Si16": -0.57, "P146": 0.39, "Si11": 0.15}, "gap_eV": {"r²SCAN+rVV10": 0.26, "HSE06-D3(BJ)": 0.57}, "dipole_e_Å": -0.25}, {"state": "the path's end", "is": "a minimum", "energy_eV": -0.14, "lengths_Å": {"H147–Si15": 1.49, "P146–Si12": 2.27, "P146–H147": 4.34, "Si11–Si12": 3.52}, "stiff_vibrations_per_cm": [2126, 2164, 2335], "bonded_neighbours_Å": {"Si11": "P146 2.26, Si27 2.33, Ge23 2.37", "Si12": "H145 1.50, P146 2.27, Si24 2.35, Si28 2.35", "Si15": "H147 1.49, Si31 2.35, Si27 2.36, Si16 2.39", "P146": "H148 1.43, Si11 2.26, Si12 2.27", "H147": "Si15 1.49"}, "loewdin_charges_e": {"Si11": 0.14, "Si12": 0.27, "Si15": 0.17, "P146": -0.07, "H147": -0.04, "mean of all atoms": 0.04}, "moments_muB": {"cell": 0.0, "Si16": -0.58, "Si11": 0.57}, "gap_eV": {"r²SCAN+rVV10": 0.49, "HSE06-D3(BJ)": 0.86}, "dipole_e_Å": -0.25}]}, "structures": {"about": "Positions in Å of the reacting groups and the atoms that hold them, with the vacuum along +z. The slab is periodic in its plane, so two bonded atoms may be printed a cell apart. The minima and saddles are r²SCAN+rVV10's.", "the path's start": "Si11 8.38 7.70 15.04; Si12 10.78 7.68 15.02; Si15 8.48 11.53 14.88; Si16 10.78 11.55 14.83; Ge23 7.79 5.72 13.82; Si24 11.42 5.79 13.76; Si27 7.79 9.58 13.77; Si28 11.43 9.57 13.77; Si31 7.78 13.45 13.76; H145 11.35 7.66 16.40; P146 7.63 7.62 17.19; H147 7.85 9.01 17.40; H148 6.27 7.81 16.81", "saddle 1": "Si11 8.40 7.84 15.02; Si12 10.79 7.73 15.00; Si15 8.43 11.38 14.96; Si16 10.80 11.51 14.90; Ge23 7.76 5.76 13.91; Si24 11.42 5.81 13.78; Si27 7.84 9.59 13.57; Si28 11.44 9.60 13.73; Si31 7.76 13.38 13.85; H145 11.36 7.74 16.38; P146 7.76 8.77 17.00; H147 7.99 10.48 16.33; H148 6.39 8.86 16.59", "saddle 2": "Si11 8.40 7.72 14.91; Si12 10.91 7.67 15.05; Si15 8.44 11.55 15.01; Si16 10.83 11.54 14.93; Ge23 7.79 5.69 13.83; Si24 11.42 5.76 13.74; Si27 7.78 9.66 13.77; Si28 11.41 9.60 13.75; Si31 7.79 13.43 13.75; H145 11.91 7.69 16.17; P146 9.11 7.54 16.99; H147 7.89 11.56 16.39; H148 9.32 8.95 17.11", "the path's end": "Si11 7.86 7.72 15.11; Si12 11.38 7.69 15.13; Si15 8.43 11.53 15.00; Si16 10.82 11.54 14.92; Ge23 7.74 5.72 13.84; Si24 11.46 5.78 13.76; Si27 7.75 9.63 13.78; Si28 11.47 9.60 13.77; Si31 7.79 13.42 13.75; H145 12.62 7.66 15.98; P146 9.60 7.57 16.53; H147 7.90 11.56 16.39; H148 9.63 8.95 16.89"}, "notes_on_the_results": {"doubts": ["In at least one state a bare dimer is flat, with opposed spins, where the clean face's are buckled. ", "The program warned of the lowest product in HSE06-D3(BJ) (dispersion reference change)."]}, "run_times": ["relaxations with the learned potential PET-MAD and D3(BJ) (148 atoms): 97 s on 8 vCPUs (AMD EPYC).", "r²SCAN+rVV10 relaxation in our DFT code, with the learned potential PET-MAD choosing the steps, 15 runs (148 atoms): 63 to 888 s each on 16 vCPUs (AMD EPYC, Intel Xeon).", "r²SCAN+rVV10 single point in our DFT code, with a search for lower electronic states, 27 runs (148 atoms): 132 to 739 s each on 16 vCPUs (AMD EPYC, Intel Xeon).", "search for the step's paths with the learned potential PET-MAD and D3(BJ) (148 atoms): 2,814 s on 16 vCPUs (Intel Xeon).", "r²SCAN+rVV10 search for saddles and their ends in our DFT code, with the learned potential PET-MAD choosing the steps, 2 runs (148 atoms): 1,663 to 6,635 s each on 16 vCPUs (AMD EPYC).", "rev-vdW-DF2 single point in our DFT code, with a search for lower electronic states, 2 runs (148 atoms): 85 to 124 s each on 16 vCPUs (AMD EPYC, Intel Xeon).", "RPBE single point in our DFT code, with a search for lower electronic states, 2 runs (148 atoms): 74 to 182 s each on 16 vCPUs (AMD EPYC, Intel Xeon).", "HSE06-D3(BJ) single point in our DFT code, with a search for lower electronic states (148 atoms): 20 s on one H200.", "rev-vdW-DF2 single points on 3 structures in our DFT code, with a search for lower electronic states (148 atoms): 636 s on 16 vCPUs (AMD EPYC).", "RPBE single points on 3 structures in our DFT code, with a search for lower electronic states (148 atoms): 549 s on 16 vCPUs (AMD EPYC).", "HSE06-D3(BJ) single points on 3 structures in our DFT code, with a search for lower electronic states (148 atoms): 79 s on one H200.", "r²SCAN+rVV10 force constants by finite differences in our DFT code, 4 runs (148 atoms): 1,241 to 4,112 s each on 16 vCPUs (AMD EPYC).", "search for the lowest product with the learned potential PET-MAD and D3(BJ) (148 atoms): 558 s on 16 vCPUs (AMD EPYC).", "HSE06-D3(BJ) single point in our DFT code, with a search for lower electronic states (148 atoms): 1,651 s on 16 vCPUs (Intel Xeon)."]}